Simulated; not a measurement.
{"fragment": "Cu(Me-amd)", "formula": "CuC4H9N2", "covered_by": "CH3CH(CH2)CH3*, 4 in the cell, or 2.7 a nm²", "abbreviations": {"CH3CH(CH2)CH3": "isobutyl, C4H9", "Me-amd": "N,N'-dimethylacetamidinate, C4H9N2"}, "face": "θ-CuAl₂(001)", "about": "Part of a network of reactions for the thermal atomic layer deposition of CuAl2 on itself. The slab was cut from the crystal at rev-vdW-DF2's lattice (a = 6.044, c = 4.870 Å), and is 7.1 Å thick, with its lowest 55% of atoms held and Al outermost. In rev-vdW-DF2 it had the lowest surface energy of 29 endings of 9 low-index faces that aren't polar, each in its smallest cell, at chemical potentials midway between those of the film's equilibria with its two neighbouring solids. In rev-vdW-DF2's tests of this slab with Cl, CO and an adatom, a finer k-mesh than the energies' moved an energy of adsorption by up to 0.07 eV (5.8%), a wider cell (where the site was the same) by 0.02 eV (1.8%), and more held layers by 0.10 eV (8.0%), where the percentages are of those energies' mean size. The film is taken to be this form of the crystal, though it may grow in another, or be amorphous.", "method": "Plane-wave PAW DFT in our DFT code. rev-vdW-DF2 made the structures and vibrations, from starts that learned potentials proposed, and r²SCAN+rVV10, optB88-vdW and RPBE are single points on those structures. optB88-vdW is close kin to rev-vdW-DF2, so their agreement shows little. RPBE has no dispersion, so it binds large fragments too weakly, to the slab and to each other. A star marks what is adsorbed. Energies are electronic, with no zero-point energy unless they say so. PET-MAD ran with D3 dispersion. The slab is Al64Cu24, with its lowest 48 atoms held, in a cell of 1.46 nm² by 25 Å, with a dipole correction. Its k-mesh is 3×3 for structures and 3×3 for energies, which are extrapolated from a Gaussian smearing of 0.2 eV. Each energy had a search for lower electronic states. rev-vdW-DF2's also tested for a magnet, and the other methods have spin only where it found one. In a bond or a structure the slab's atoms are marked (s) and the layer's (l), and z is from the slab's highest atom under the layer alone. Atoms count as bonded within 1.22 times the sum of their covalent radii plus 0.1 Å, and hollows of different stacking aren't told apart. Wavenumbers are with the slab held still, so by the reduced mass the stretch of a bond to one of its atoms is too low, by up to about half where that atom is much the lighter. The layer is held still too, so the stretch of a heavy atom's bond to one of its light atoms can be several times too low. The layer's copies are spectators, and whatever the equation names is added to them. Every structure has that same count, which stay whole on the slab but are arranged anew, and its energy is taken against the layer alone, as its own search arranged it, which needn't be the lowest way. What is added can squeeze the spectators into the rest of a small cell, which can cost more than on a wide face at this coverage. Only a metal atom that is added, bare or in a complex, may bond to spectators, and not if one of its ligands is their like. Any other bond to one counts as another species, and so as another step. Whether such a layer would form, or last at a process's temperature, isn't tested here.", "the_layer_alone_in_rev-vdW-DF2": {"copies_by_their_bonds": {"C to 1 Al": 4}}, "known_errors": ["Against 9 binding energies of H, O and small molecules on Ru, Rh and Ir, derived from measurements, the mean absolute error was 0.33 eV (29% of the mean size) in rev-vdW-DF2, 0.49 (43%) in r²SCAN+rVV10, 0.33 (29%) in optB88-vdW and 0.29 (25%) in RPBE. In rev-vdW-DF2, all of them were too strong. RPBE's error is mostly that of NH₃ and two alkanes, which it binds too weakly or not at all. In rev-vdW-DF2, 7 differences between them of over 0.2 eV (0.61 on average) were 25% off, and 100% had the right sign. So rev-vdW-DF2 missed our pass mark (0.2 eV and 25%, with differences under 50% off and 85% right in sign). Trends between faces are barely tested. No measured case had a halogen, a precursor or a large ligand, or was on Mo or a compound.", "In all 26 whole reactions that were checked against tabulated enthalpies (of metal halides, carbonyls and RuO₄), all four methods put the way from the gaseous precursor to the film too far uphill, by a mean 1.6 to 1.9 eV a molecule (47% to 57% of the mean size). Their spread doesn't show this error, and how it's shared among the steps is unknown.", "That check is of clean faces. Among spectators only two values were checked, water's binding among O on Ru and CO's barrier to burning among O on Rh (with 0.44 of a layer, against the measured 0.5), and the mean absolute error was 0.18 eV (20% of the mean size) in rev-vdW-DF2, 0.33 (37%) in r²SCAN+rVV10, 0.18 (21%) in optB88-vdW and 0.27 (30%) in RPBE. These are too few for a pass.", "A lower arrangement may exist. A fragment that is no step's reactant has seldom had such a start.", "Of 161 random states and tops on covered faces, a search twice as long from another seed found one lower by over 0.1 eV for 29 (18%), by 1.12 eV at most, and only a higher one for 25. It found one for 1 of the 2 that had none.", "In 14 random cases with no spin in the narrower cells, VASP's r²SCAN+rVV10 gave the saddles' heights over their two ends within 0.008 eV of this program's on average (1.0% of their mean size), and 0.04 eV at worst."], "search": "The learned potential PET-MAD relaxed 112 starts, and then 64 changes to the lowest. The starts brought the free molecule down onto the layer or into a hole in it, or took its poses from the clean face, so a lower form may lie behind a barrier. Some were set aside, as it broke up (4 starts); one of the slab's atoms left its site (1 start). Another learned potential relaxed the lowest again. DFT relaxed 5 of the proposed structures.", "reaction": "Cu(Me-amd)(g) → Cu(Me-amd)*", "its_energy_eV": {"covered": {"rev-vdW-DF2": -4.41, "r²SCAN+rVV10": -5.05, "optB88-vdW": -4.6, "RPBE": -2.48, "range": "2.57 eV, 62% of their mean size (0.64 eV without RPBE)", "signs": "agree"}, "clean": {"rev-vdW-DF2": -4.42, "r²SCAN+rVV10": -4.83, "optB88-vdW": -4.48, "RPBE": -3.41}}, "rise_from_the_clean_face_eV": {"rev-vdW-DF2": 0.01, "r²SCAN+rVV10": -0.22, "optB88-vdW": -0.12, "RPBE": 0.93, "range": "1.15 eV, 359% of their mean size (0.23 eV without RPBE)", "signs": "differ, but only by RPBE's"}, "entrance": "PET-MAD pressed the molecule through the layer onto the slab and lifted it off in several ways, and DFT relaxed only the highest point of the lowest one or two, with the height of its centre held and springs that keep its bonds from stretching far, which can raise it. A point whose layer then moved by over 0.8 Å is passed over, so the easiest way in may be lower. It lay 6.7 Å from the slab, and at -0.58 eV against the free molecule in rev-vdW-DF2. So no clear barrier over the gas was seen, but the potential may hide one further in. The layer moved by up to 0.4 Å in that relaxation, so a point further in may lie higher.", "in_rev-vdW-DF2": {"bonded": "Cu to 4 Al and 2 Cu; N to 1 Al", "bonded_on_the_clean_face": "Cu to 4 Al and 1 Cu; N to 1 Al", "bonds_to_the_slab_Å": {"Cu1–Al(s)": [2.37, 2.42, 2.47, 2.66], "Cu1–Cu(s)": [2.56, 2.65], "N6–Al(s)": [1.92]}, "own_bonds_Å": {"C2–N6": 1.46, "N6–C7": 1.36, "C7–C8": 1.51, "Cu1–N12": 1.97, "C7–N12": 1.32, "N12–C13": 1.46}, "bader_charge_e": -1.5, "bader_charges_e": {"Cu1": -0.79, "C2": 0.33, "N6": -1.37, "C7": 1.02, "C8": 0.01, "N12": -1.13, "C13": 0.33}, "work_function_eV": {"the_layer_alone": 4.04, "with_it": 3.63}, "to_the_nearest_spectators_Å": ["H3–H(l) 1.94", "H14–H(l) 2.17", "H5–H(l) 2.19"], "structure_Å": "Cu1 0.00 0.00 -0.01; C2 0.01 3.78 2.58; H3 0.96 3.89 3.13; H4 -0.05 4.61 1.87; H5 -0.81 3.91 3.30; N6 -0.08 2.52 1.85; C7 -0.16 1.37 2.57; C8 -0.21 1.47 4.07; H9 -0.18 0.48 4.54; H10 -1.11 2.00 4.41; H11 0.66 2.04 4.43; N12 -0.20 0.20 1.95; C13 -0.59 -1.00 2.69; H14 0.20 -1.34 3.37; H15 -1.51 -0.84 3.27; H16 -0.79 -1.80 1.97; Al(s) -0.26 0.17 -2.65; Cu(s) 1.74 1.20 -1.44; Cu(s) -1.23 -1.88 -1.41; Al(s) -2.25 0.43 -0.64; Al(s) -0.11 2.46 -0.07; Al(s) 1.41 -1.85 -0.65; H(l) 2.36 2.72 2.47; H(l) 2.15 -1.32 4.31; H(l) -2.53 4.44 2.05"}, "doubts": ["Some of these results are doubtful; see the notes after them."], "notes_on_the_results": {"doubts": ["Cu(Me-amd)*, with the layer, moves an atom of the slab by about 1.24 Å, so it doesn't simply lie on the face as that was cut.", "In rev-vdW-DF2 1 of 5 starts of Cu(Me-amd)* on the clean face didn't stay as they were. The lowest of those became Cu* + Me-amd*, 0.28 eV below the given state, which may be short-lived."]}, "run_times": ["a search for a fragment's layers with the learned potential PET-MAD (218 atoms): 6,334 s on 16 vCPUs (AMD EPYC).", "anneals by molecular dynamics, and relaxations with a learned potential, and not DFT (140 atoms): 157 s on one shared H100.", "relaxations with a learned potential, and not DFT, 2 runs (140 to 156 atoms): 2 s each on one shared H100.", "rev-vdW-DF2 relaxation of a slab in our DFT code, 5 runs (140 atoms): 161 to 442 s each on 16 vCPUs (AMD EPYC).", "rev-vdW-DF2 single point on a slab in our DFT code, with a search for lower electronic states, 8 runs (140 to 156 atoms): 39 to 1,051 s each on 16 vCPUs (AMD EPYC, Intel Xeon).", "a search for a fragment's poses with the learned potential PET-MAD (104 atoms): 930 s on 16 vCPUs (AMD EPYC).", "a search for a fragment's poses among spectators with the learned potential PET-MAD (156 atoms): 3,327 s on 16 vCPUs (Intel Xeon).", "rev-vdW-DF2 relaxation of a slab in our DFT code, 5 runs (156 atoms): 175 to 358 s each on 32 vCPUs (AMD EPYC, Intel Xeon).", "r²SCAN+rVV10 single point on a slab in our DFT code, with a search for lower electronic states, 4 runs (140 to 156 atoms): 158 to 500 s each on 16 vCPUs (AMD EPYC, Intel Xeon).", "optB88-vdW single point on a slab in our DFT code, with a search for lower electronic states, 4 runs (140 to 156 atoms): 92 to 208 s each on 16 vCPUs (AMD EPYC, Intel Xeon).", "RPBE single point on a slab in our DFT code, with a search for lower electronic states, 4 runs (140 to 156 atoms): 46 to 141 s each on 16 vCPUs (AMD EPYC, Intel Xeon).", "rev-vdW-DF2 force constants of an adsorbate by finite differences in our DFT code, 3 runs (156 atoms): 1,496 to 2,966 s each on 16 vCPUs (Intel Xeon).", "rev-vdW-DF2 relaxation with a molecule's height held in our DFT code, with the learned potential PET-MAD choosing the steps, 2 runs (156 atoms): 227 to 238 s each on 32 vCPUs (AMD EPYC)."]}